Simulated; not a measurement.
{"title": "Co-reactant's ligand exchange, on α-cristobalite SiO₂(101) with 4.9 single silanols per nm²: first AlMe₃ monomer binds at O–H and loses Me as CH₄; and in this step tBuOH replaces the grafted group's Me with OtBu, releasing CH₄", "sort": "co-reactant's ligand exchange", "process": "Steps of this sort occur in a co-reactant's half-cycle of atomic layer deposition. These molecules and this surface are one of many combinations that were calculated for comparison, and need not be a working process.", "equation": "O–AlMe₂* + tBuOH → O–AlMe(OtBu)* + CH₄", "notation": "A star marks what is bound to the surface. The atoms before a grafted atom count the surface's hydrogens that its ligands have taken, and it may be bonded to more. Me is methyl.", "surface": "α-cristobalite SiO₂(101) with 4.9 single silanols per nm², carrying the product of O–H* + AlMe₃ → O–AlMe₂* + CH₄. Its Al atom is bonded to one O and one OH of the face's own", "molecules": ["AlMe₃, trimethylaluminium (TMA)", "tBuOH, tert-butanol", "CH₄, methane"], "series": [{"series": "on α-cristobalite SiO₂(101) with 4.9 single silanols per nm²: first MMe₃ binds at O–H and loses Me as CH₄; and in this step tBuOH replaces the grafted group's Me with OtBu, releasing CH₄", "what_changes": "the central atom M", "here": "Al"}, {"series": "on α-cristobalite SiO₂(101) with 4.9 single silanols per nm²: first AlL₃ binds at O–H and loses L as HL; and in this step tBuOH replaces the grafted group's L with OtBu, releasing HL", "what_changes": "the ligand L", "here": "Me"}, {"series": "on α-cristobalite SiO₂(101) with 4.9 single silanols per nm²: first a precursor of Al binds at O–H and loses Me as CH₄; and in this step tBuOH replaces the grafted group's Me with OtBu, releasing CH₄", "what_changes": "the rest of the precursor", "here": "AlMe₃ monomer"}, {"series": "on α-cristobalite SiO₂(101) with 4.9 single silanols per nm²: first AlMe₃ monomer binds at O–H and loses Me as CH₄; and in this step HY replaces the grafted group's Me with Y, releasing CH₄", "what_changes": "the molecule HY", "here": "tBuOH"}], "method": {"slab": "The slab was cut from the bulk crystal, with two sheets of tetrahedra. Its lowest layers are held at the bulk's places, and their cut bonds are capped with H. Its top was annealed with the learned potential PET-MAD-S 1.6, and r²SCAN+rVV10 then chose among several forms. The cell has r²SCAN+rVV10's own lattice constants. For this record DFT relaxed all but the 40 held atoms of the slab's 120 (AlSi₃₂C₂H₂₁O₆₄), in a periodic cell of 12.86 by 12.86 Å at 99° (1.63 nm²) that is 25 Å high. Any DFT that went into making the slab beforehand, as for its lattice constants, was done in our DFT code, another plane-wave PAW code.", "dft": "Plane-wave PAW DFT in VASP 6.6.1, with a cutoff of 500 eV, the Γ point alone, Gaussian smearing of 0.01 eV and a dipole correction. Each gas is one molecule in a box, at the same cutoff. The PAW datasets are VASP's Al, C_GW_new, H_GW, O_GW_new and Si, whose projectors are applied in real space on slabs. Structures were converged on r²SCAN+rVV10's own forces, to 0.03 eV/Å unless a doubt says otherwise, by our optimiser, in which a learned potential only chooses the next point. Each energy is then a single point from a fresh start, with its total moment held at a whole number. Where a closed shell on a slab had orbitals that polarise easily, or a narrow gap, a start with opposed moments was tried too, and a triplet if that won, if the gap was narrow or, in r²SCAN+rVV10, if one atom had filled and empty levels close together. A molecule with a small gap was tried at other total moments. Other methods began from r²SCAN+rVV10's moments, and on a slab kept an open shell's total. The lowest state is given, and that search can miss a lower one. The values in HSE06-D3(BJ), rev-vdW-DF2 and RPBE are such single points on r²SCAN+rVV10's structures, and not those methods' own minima or saddles. RPBE has no dispersion term, so can put a state that dispersion binds, as it does a large adsorbed molecule, far too high. Short launches in RPBE start each run, seed its spins, and print the charges of r²SCAN+rVV10's orbitals, which they then hold still. Their energies and forces, of which VASP can warn, aren't used.", "search": "Paths were searched with the potential PET-MAD (PET-MAD-S 1.6, learned from r²SCAN without spin), with D3(BJ) added. From 6 choices of reacting atoms it relaxed 287 poses with the bonds half made, tried to climb from 33 of them to saddles, and drove the bonds from 20 other starts, and found 44 paths, repeats included. The choices were of these sorts: at the grafted Al, with the molecule's hydrogen going straight to the Me; at the grafted Al, with the molecule's proton passed on by an OH bonded to one Si; at the grafted Al, with the molecule's proton passed on by an OH bonded to one Al and one Si. A second learned potential made 187 further searches for saddles and relaxed 200 poses of the adsorbed gas. 10 of the lowest paths were then tried in DFT. The record gives one that runs downhill from the gas if there is one, and otherwise the lowest, preferring those without side reactions. Each saddle has a negative curvature in DFT, and was followed down on both sides. A lower path, or another reaction altogether, may exist. Any barrier between the gas and the path's start wasn't searched for in DFT.", "clusters": "A value “on a cluster” is the slab's in HSE06-D3(BJ), plus the named method's less HSE06-D3(BJ)'s on C6H21AlO3Si, which is cut from each structure around the reacting atoms, with H on its 4 cut bonds. A gas is its own cluster. Those runs are PySCF's, all-electron and scalar-relativistic (X2C), with density fitting and no counterpoise correction. The functionals are in x2c-TZVPPall with added diffuse functions, and the VV10 and rVV10 terms are evaluated on densities that were converged without them. CCSD(T) is on restricted Hartree–Fock orbitals in x2c-TZVPPall, with a frozen core, and without the empty natural orbitals that MP2 and HSE06 hardly fill. MP2 adds those orbitals and the step to x2c-QZVPPall with diffuse functions, without extrapolating. Whatever the cluster leaves out, such as most of a molecule's binding by dispersion, stays the hybrid's. As a test of the cut, the change from r²SCAN+rVV10 to HSE06-D3(BJ) in the barrier differs by 0.04 eV between cluster and slab, or 5% of that value. In six other cases, ωB97M-V's values on a cluster lay a mean 0.07 eV (6%) from its values on the whole slab in our DFT code, mostly binding more, and 0.19 eV (25%) for one adsorption.", "zero_point_terms": "They are harmonic, from the vibrations of 16 atoms at and around the reacting bonds, with all the others held. Each is for r²SCAN+rVV10's own states, and needn't suit a method whose value is between others. None is given for a value whose free molecule isn't wholly among those atoms. DFT's are from central differences of 0.03 Å, which soften the turning of an X–H, so that a free H₂'s or HF's reads up to about 200i cm⁻¹. "}, "known_errors": ["This sort of step missed our check against measurements. Against 4 measured apparent activation energies, of silanes with silica's OH and of water with Al–CH₃, with zero-point terms added, r²SCAN+rVV10 was off by 0.27 eV on average (31% of their mean size), and too low in 2. On the same structures the error was 0.26 eV (30%) in HSE06-D3(BJ), 0.28 eV (33%) in rev-vdW-DF2, 0.48 eV (56%) in RPBE. Of 5 differences over 0.3 eV between those cases, r²SCAN+rVV10 had the right sign in 3, and was off by 0.45 eV (55%) on average. One reference was measured in supercritical CO₂, and one is our slope through two measured rates. No barrier of a metal precursor, or on a nitride, was checked. As a rough test of energies, one molecule's ligand exchanges in r²SCAN+rVV10 released this share of a whole cycle's measured heat, which includes the film's condensation: 72% for Al₂O₃. These checks, and any counts of repeated searches, are from calculations in our DFT code, another code. On our DFT code's structures for 81 cases, VASP's barriers and energies differed from that code's by a mean 0.016 eV in r²SCAN+rVV10 (1.4% of their mean size), by 0.009 eV or less in HSE06-D3(BJ) and RPBE (under 1%), and by 0.031 eV in rev-vdW-DF2 (3%). In the 38 quickest of 64 cases that were repeated whole, r²SCAN+rVV10's values differed by a median 0.013 eV (1%). But three of those searches ended with another path or site, and had values up to fourfold, or 1.5 eV, apart.", "In 97 random steps of this kind, searched with one potential, a second search with twice the tries found a path more than 0.1 eV lower, or one with no barrier, in 16, where barriers averaged 0.9 eV. Three slower ones hadn't ended, and neither search can find a mechanism that wasn't among its routes.", "In our DFT code, a finer k-mesh moved barriers and reaction energies by under 0.01 eV on average (under 1%), and by 0.17 eV at most.", "Energies are electronic ones, extrapolated to no smearing, with no zero-point, thermal or entropy terms and no spin–orbit coupling. They hold for this slab and coverage, and the slab's size wasn't varied for this case."], "reacting_bonds": {"site_and_mechanism": "at the grafted Al, with the molecule's proton passed on by an OH bonded to one Al and one Si", "bonds_to_form": ["Al112–O125", "H135–O105", "H102–C117"], "bonds_to_break": ["O125–H135", "O105–H102", "Al112–C117"]}, "outcome": "One saddle was found on the path.", "values": [{"quantity": "barrier", "definition": "The energy of the saddle less that of the adsorbed complex. The path itself starts 0.08 eV above the latter, and no barrier between those two was calculated.", "eV": {"r²SCAN+rVV10": 0.8, "CCSD(T) on a cluster": 1.03, "HSE06-D3(BJ)": 0.9, "rev-vdW-DF2": 0.77, "RPBE": 0.81, "ωB97M-V on a cluster": 1.0}, "agreement": "The slab's 3 methods with dispersion span 0.13 eV, or 16% of r²SCAN+rVV10's value.", "zero_point_term_to_add_eV": {"r²SCAN+rVV10": -0.13}}, {"quantity": "saddle's energy from the gas", "definition": "The energy of the saddle less that of the reactants apart. It's negative where the saddle lies below the gas's level.", "eV": {"r²SCAN+rVV10": -0.38, "CCSD(T) on a cluster": -0.07, "HSE06-D3(BJ)": -0.25, "rev-vdW-DF2": -0.35, "RPBE": 0.51, "ωB97M-V on a cluster": -0.11}, "agreement": "The slab's 3 methods with dispersion agree on the sign, and span 0.13 eV, or 34% of r²SCAN+rVV10's value. RPBE, without dispersion, has the opposite sign to r²SCAN+rVV10."}, {"quantity": "reverse barrier", "definition": "The energy of the saddle less that of the path's end.", "eV": {"r²SCAN+rVV10": 1.11, "CCSD(T) on a cluster": 1.38, "HSE06-D3(BJ)": 1.17, "rev-vdW-DF2": 1.08, "RPBE": 1.35, "ωB97M-V on a cluster": 1.36}, "agreement": "The slab's 3 methods with dispersion span 0.09 eV, or 8% of r²SCAN+rVV10's value.", "zero_point_term_to_add_eV": {"r²SCAN+rVV10": -0.14}}, {"quantity": "adsorption energy", "definition": "The energy of the adsorbed complex less that of the reactants apart. It's negative where the gas binds, before it reacts. Only places near the reacting sites were searched.", "eV": {"r²SCAN+rVV10": -1.18, "CCSD(T) on a cluster": -1.1, "HSE06-D3(BJ)": -1.15, "rev-vdW-DF2": -1.12, "RPBE": -0.29, "ωB97M-V on a cluster": -1.11}, "agreement": "The slab's 3 methods with dispersion agree on the sign, and span 0.06 eV, or 5% of r²SCAN+rVV10's value. RPBE, without dispersion, has the same sign as r²SCAN+rVV10."}, {"quantity": "reaction energy", "definition": "The energy of the products apart less that of the reactants apart. It's negative where the step releases energy. The surface after was relaxed from this path's end, and may not be in its lowest form.", "eV": {"r²SCAN+rVV10": -1.18, "CCSD(T) on a cluster": -1.18, "HSE06-D3(BJ)": -1.13, "rev-vdW-DF2": -1.18, "RPBE": -1.0, "ωB97M-V on a cluster": -1.17}, "agreement": "The slab's 3 methods with dispersion agree on the sign, and span 0.05 eV, or 4% of r²SCAN+rVV10's value. RPBE, without dispersion, has the same sign as r²SCAN+rVV10."}, {"quantity": "reaction energy to the lowest product found", "definition": "The same equation's energy, to the lowest product of a separate search over sites and conformers, which a learned potential proposed and DFT relaxed. No path to that product was calculated. This case's series take this value. Its route or site, before it relaxed: at the grafted Al, with the molecule's proton passed on by an OH bonded to one Al and one Si. In it O105 is bonded to H135, Si81 and Al112; Al112 is bonded to O98, O125, C113 and O105; O125 is bonded to C122 and Al112; H135 is bonded to O105.", "eV": {"r²SCAN+rVV10": -2.03, "HSE06-D3(BJ)": -1.92, "rev-vdW-DF2": -1.98, "RPBE": -1.47}, "agreement": "The slab's 3 methods with dispersion agree on the sign, and span 0.11 eV, or 5% of r²SCAN+rVV10's value. RPBE, without dispersion, has the same sign as r²SCAN+rVV10."}, {"quantity": "reaction energy before anything leaves", "definition": "The energy of the path's end less that of the reactants apart.", "eV": {"r²SCAN+rVV10": -1.49, "CCSD(T) on a cluster": -1.45, "HSE06-D3(BJ)": -1.42, "rev-vdW-DF2": -1.43, "RPBE": -0.84, "ωB97M-V on a cluster": -1.47}, "agreement": "The slab's 3 methods with dispersion agree on the sign, and span 0.07 eV, or 5% of r²SCAN+rVV10's value. RPBE, without dispersion, has the same sign as r²SCAN+rVV10."}, {"quantity": "desorption energy of what leaves", "definition": "The energy of the products apart less that of the path's end. It includes the surface's relaxation afterwards, and no barrier to it was searched for.", "eV": {"r²SCAN+rVV10": 0.31, "CCSD(T) on a cluster": 0.27, "HSE06-D3(BJ)": 0.29, "rev-vdW-DF2": 0.25, "RPBE": -0.16, "ωB97M-V on a cluster": 0.3}, "agreement": "The slab's 3 methods with dispersion agree on the sign, and span 0.06 eV, or 19% of r²SCAN+rVV10's value. RPBE, without dispersion, has the opposite sign to r²SCAN+rVV10.", "zero_point_term_to_add_eV": {"r²SCAN+rVV10": -0.05}}], "rate_constants": {"about": "log₁₀ of rates in s⁻¹ over one saddle at one site, by harmonic transition-state theory. Each takes its method's energies, and r²SCAN+rVV10's quantum vibrations of the atoms that the zero-point terms cover, with those under 50 cm⁻¹ raised to that. The spread is that of the methods with dispersion. It isn't the whole error, since tunnelling, other paths, anharmonic motion and the other atoms' entropy are left out. None is given where a barrier is too low for the theory, or from a molecule that the method binds by under 3kT. They haven't been checked against measurements, and aren't rates of growth or etching.", "tables": [{"of": "From the adsorbed complex over the saddle. The molecule can desorb instead, so this doesn't rank gases by how readily they react.", "rates": [{"celsius": 100, "log10_per_second": {"r²SCAN+rVV10": 3.4, "CCSD(T) on a cluster": 0.3, "HSE06-D3(BJ)": 2.1, "rev-vdW-DF2": 3.9, "RPBE": 3.4, "ωB97M-V on a cluster": 0.8}, "spread_in_decades": 3.6}, {"celsius": 200, "log10_per_second": {"r²SCAN+rVV10": 5.4, "CCSD(T) on a cluster": 2.9, "HSE06-D3(BJ)": 4.3, "rev-vdW-DF2": 5.8, "RPBE": 5.3, "ωB97M-V on a cluster": 3.3}, "spread_in_decades": 2.9}, {"celsius": 300, "log10_per_second": {"r²SCAN+rVV10": 6.6, "CCSD(T) on a cluster": 4.6, "HSE06-D3(BJ)": 5.7, "rev-vdW-DF2": 7.0, "RPBE": 6.6, "ωB97M-V on a cluster": 4.9}, "spread_in_decades": 2.4}, {"celsius": 400, "log10_per_second": {"r²SCAN+rVV10": 7.5, "CCSD(T) on a cluster": 5.8, "HSE06-D3(BJ)": 6.8, "rev-vdW-DF2": 7.8, "RPBE": 7.5, "ωB97M-V on a cluster": 6.1}, "spread_in_decades": 2.0}]}, {"of": "Backwards from the path's end over the saddle. The molecule can desorb instead, so this doesn't rank gases by how readily they react.", "rates": [{"celsius": 100, "log10_per_second": {"r²SCAN+rVV10": -2.2, "CCSD(T) on a cluster": -5.8, "HSE06-D3(BJ)": -3.0, "rev-vdW-DF2": -1.8, "RPBE": null, "ωB97M-V on a cluster": -5.6}, "spread_in_decades": 4.0}, {"celsius": 200, "log10_per_second": {"r²SCAN+rVV10": 0.4, "CCSD(T) on a cluster": -2.4, "HSE06-D3(BJ)": -0.2, "rev-vdW-DF2": 0.8, "RPBE": null, "ωB97M-V on a cluster": -2.2}, "spread_in_decades": 3.2}, {"celsius": 300, "log10_per_second": {"r²SCAN+rVV10": 2.1, "CCSD(T) on a cluster": -0.2, "HSE06-D3(BJ)": 1.6, "rev-vdW-DF2": 2.4, "RPBE": null, "ωB97M-V on a cluster": 0.0}, "spread_in_decades": 2.6}, {"celsius": 400, "log10_per_second": {"r²SCAN+rVV10": 3.4, "CCSD(T) on a cluster": 1.4, "HSE06-D3(BJ)": 2.9, "rev-vdW-DF2": 3.6, "RPBE": null, "ωB97M-V on a cluster": 1.5}, "spread_in_decades": 2.2}]}]}, "notes": ["HSE06-D3(BJ)'s exact exchange is on VASP's coarser grid (PRECFOCK = Fast). "], "states": {"about": "All of these are r²SCAN+rVV10's, unless a key names another method. An atom's number is its place in the cell, and a bonded neighbour is any atom within about 1.3 times the sum of the covalent radii, which at a saddle can be a mere contact. Energies count from the surface before the step, with any arriving gas far away. An imaginary wavenumber is from DFT's curvature along a direction that the optimiser's model gave, so its size is roughly a lower limit. Stiff vibrations are the harmonic ones above 1300 cm⁻¹, of the atoms around the reacting bonds alone. A slab's gap and edges are those of the whole thin slab at its k-points, surface states and underside included, so they aren't the material's own. Where a molecule has no bound empty level, its LUMO is a state of its box. The dipole is the whole cell's, and is positive where its positive end is on top. Bader's charges are from VASP's smooth valence density, in basins that critic2 found, and in tests lay up to 0.23 e from those of our DFT code (about 6% of Si's, and 10% of H's). ", "in_order": [{"state": "the surface before the step", "is": "a minimum", "lengths_Å": {"H102–C117": 2.82, "O105–H102": 0.98, "Al112–C117": 1.96}, "bonded_neighbours_Å": {"H102": "O105 0.98", "O105": "H102 0.98, Si81 1.68, Al112 1.99", "Al112": "O98 1.75, O105 1.99, C113 1.96, C117 1.96", "C117": "H118 1.10, H120 1.10, H119 1.10, Al112 1.96"}, "bader_charges_e": {"H102": 0.7, "O105": -1.53, "Al112": 2.37, "C117": -0.63}, "gap_eV": {"r²SCAN+rVV10": 5.11, "HSE06-D3(BJ)": 5.93}, "band_edges_from_the_vacuum_eV": {"r²SCAN+rVV10": {"highest_filled": -6.67, "lowest_empty": -1.56}, "HSE06-D3(BJ)": {"highest_filled": -7.3, "lowest_empty": -1.37}}, "dipole_e_Å": -0.08}, {"state": "the arriving gas", "is": "a molecule of C₄H₁₀O", "lengths_Å": {"O125–H135": 0.96}, "stiff_vibrations_per_cm": [1325, 3769], "bonded_neighbours_Å": {"O125": "H135 0.96, C122 1.44", "H135": "O125 0.96"}, "bader_charges_e": {"O125": -1.18, "H135": 0.61}, "homo_lumo_gap_eV": {"r²SCAN+rVV10": 6.19, "HSE06-D3(BJ)": 6.8}}, {"state": "the adsorbed complex", "is": "a minimum off the path, the lowest that was found with the gas whole, which may lie at another site", "energy_eV": -1.18, "lengths_Å": {"O125–H135": 0.97, "O125–H102": 1.44, "H135–O107": 2.08}, "bonded_neighbours_Å": {"H102": "O105 1.06", "O107": "H110 0.97, Si83 1.63", "O125": "H135 0.97, C122 1.47", "H135": "O125 0.97"}, "bader_charges_e": {"H102": 0.69, "O107": -1.49, "O125": -1.19, "H135": 0.66, "sum over the atoms from the gas": 0.07}, "gap_eV": {"r²SCAN+rVV10": 4.97, "HSE06-D3(BJ)": 5.78}, "dipole_e_Å": 0.21}, {"state": "the path's start", "is": "a minimum", "energy_eV": -1.11, "lengths_Å": {"Al112–O125": 1.96, "H135–O105": 1.75, "H102–C117": 3.94, "O125–H135": 0.99, "O105–H102": 0.97, "Al112–C117": 1.96}, "other_bonds_since_the_reactants": "O105–Al112 parted"}, {"state": "the saddle", "is": "a saddle", "energy_eV": -0.38, "lengths_Å": {"Al112–O125": 1.88, "H135–O105": 1.39, "H102–C117": 1.39, "O125–H135": 1.08, "O105–H102": 1.26, "Al112–C117": 2.05}, "angles_deg": {"H135–O125–Al112": 97, "C117–Al112–O125": 106, "O125–H135–O105": 161, "H102–O105–H135": 85, "O105–H102–C117": 169, "Al112–C117–H102": 76}, "imaginary_wavenumber_per_cm": 1171, "bonded_neighbours_Å": {"H102": "O105 1.26, C117 1.39", "O105": "H102 1.26, Si81 1.61", "Al112": "O98 1.72, O125 1.88, C113 1.94, C117 2.05", "C117": "H118 1.09, H120 1.10, H119 1.10, H102 1.39, Al112 2.05", "O125": "H135 1.08, C122 1.49, Al112 1.88", "H135": "O125 1.08"}, "bader_charges_e": {"H102": 0.49, "O105": -1.47, "Al112": 2.39, "C117": -0.79, "O125": -1.31, "H135": 0.65}, "gap_eV": {"r²SCAN+rVV10": 5.86, "HSE06-D3(BJ)": 6.62}, "dipole_e_Å": 0.59, "other_bonds_since_the_reactants": "O105–Al112 parted"}, {"state": "the path's end", "is": "a minimum", "energy_eV": -1.49, "lengths_Å": {"Al112–O125": 1.74, "H135–O105": 0.98, "H102–C117": 1.1, "O125–H135": 1.8, "O105–H102": 2.43, "Al112–C117": 2.63}, "bonded_neighbours_Å": {"H102": "C117 1.10", "O105": "H135 0.98, Si81 1.62", "Al112": "O98 1.69, O125 1.74, C113 1.93", "C117": "H118 1.09, H120 1.09, H119 1.09, H102 1.10", "O125": "C122 1.46, Al112 1.74", "H135": "O105 0.98"}, "bader_charges_e": {"H102": -0.01, "O105": -1.48, "Al112": 2.39, "C117": -0.18, "O125": -1.37, "H135": 0.65}, "gap_eV": {"r²SCAN+rVV10": 6.19, "HSE06-D3(BJ)": 6.98}, "dipole_e_Å": 0.6, "other_bonds_since_the_reactants": "O105–Al112 parted"}, {"state": "the surface after the step", "is": "a minimum", "lengths_Å": {"Al112–O125": 1.72, "H135–O105": 0.98, "O125–H135": 1.85}, "stiff_vibrations_per_cm": [1434, 1438, 3017, 3092, 3111, 3485], "bonded_neighbours_Å": {"O105": "H135 0.98, Si81 1.61", "Al112": "O98 1.68, O125 1.72, C113 1.93", "O125": "C122 1.46, Al112 1.72", "H135": "O105 0.98"}, "bader_charges_e": {"O105": -1.48, "Al112": 2.37, "O125": -1.37, "H135": 0.66}, "gap_eV": {"r²SCAN+rVV10": 6.24, "HSE06-D3(BJ)": 7.08}, "band_edges_from_the_vacuum_eV": {"r²SCAN+rVV10": {"highest_filled": -7.32, "lowest_empty": -1.08}, "HSE06-D3(BJ)": {"highest_filled": -8.05, "lowest_empty": -0.98}}, "dipole_e_Å": 0.57, "other_bonds_since_the_reactants": "O105–Al112 parted"}, {"state": "the leaving gas", "is": "a molecule of CH₄", "lengths_Å": {"H102–C117": 1.09}, "bonded_neighbours_Å": {"H102": "C117 1.09", "C117": "H119 1.09, H120 1.09, H118 1.09, H102 1.09"}, "bader_charges_e": {"H102": 0.01, "C117": 0.06}, "homo_lumo_gap_eV": {"r²SCAN+rVV10": 9.67, "HSE06-D3(BJ)": 10.15}}]}, "structures": {"about": "Positions in Å of the reacting groups and the atoms that hold them, with the vacuum along +z. The slab is periodic in its plane, so two bonded atoms may be printed a cell apart. The minima and saddles are r²SCAN+rVV10's.", "the path's start": "Si81 5.05 12.26 12.73; O98 1.32 11.24 13.85; H102 4.78 10.61 14.22; O105 4.78 11.58 14.20; Al112 1.18 11.48 15.57; C113 -0.44 12.49 16.03; C117 1.75 9.94 16.64; H118 1.68 10.10 17.72; H119 1.11 9.07 16.42; H120 2.77 9.62 16.42; C121 4.18 12.51 17.48; C122 3.36 13.49 16.65; C123 4.24 14.53 15.97; C124 2.25 14.13 17.46; O125 2.69 12.73 15.55; H126 4.68 13.06 18.28; H127 4.94 12.03 16.87; H128 3.54 11.75 17.92; H129 5.02 14.06 15.37; H130 3.65 15.19 15.33; H131 4.73 15.14 16.73; H132 1.64 14.79 16.83; H133 1.60 13.37 17.91; H134 2.69 14.73 18.26; H135 3.41 12.31 15.01", "the saddle": "Si81 5.02 12.33 12.82; O98 1.33 11.31 13.85; H102 4.02 10.89 14.80; O105 4.70 11.82 14.31; Al112 1.97 11.34 15.44; C113 0.72 11.15 16.91; C117 3.42 9.89 15.57; H118 3.66 9.89 16.64; H119 2.57 9.21 15.40; H120 4.22 9.32 15.07; C121 4.22 12.93 17.50; C122 3.40 13.82 16.58; C123 4.25 14.90 15.94; C124 2.19 14.41 17.29; O125 2.89 12.98 15.46; H126 4.65 13.53 18.31; H127 5.03 12.45 16.96; H128 3.59 12.16 17.96; H129 5.10 14.46 15.41; H130 3.66 15.49 15.23; H131 4.64 15.57 16.70; H132 1.60 15.02 16.61; H133 1.56 13.62 17.71; H134 2.54 15.04 18.11; H135 3.76 12.66 14.90", "the path's end": "Si81 5.07 12.35 12.80; O98 1.19 11.22 13.85; H102 3.26 10.27 15.46; O105 4.80 11.74 14.28; Al112 1.46 11.58 15.48; C113 0.17 11.20 16.85; C117 2.82 9.36 15.91; H118 2.77 9.44 16.99; H119 1.85 9.10 15.49; H120 3.53 8.59 15.61; C121 3.93 12.64 17.60; C122 3.18 13.61 16.69; C123 4.13 14.65 16.10; C124 2.05 14.30 17.45; O125 2.62 12.87 15.57; H126 4.40 13.18 18.42; H127 4.71 12.12 17.04; H128 3.24 11.90 18.02; H129 4.95 14.16 15.56; H130 3.61 15.31 15.40; H131 4.56 15.26 16.89; H132 1.50 14.98 16.79; H133 1.35 13.57 17.87; H134 2.46 14.89 18.28; H135 4.06 12.20 14.74"}, "run_times": ["search for the lowest product with the learned potential PET-MAD and D3(BJ), 2 runs (125 to 135 atoms): 717 to 918 s each on 16 vCPUs (AMD EPYC).", "first guesses at the step's saddles with the learned potential PET-MAD and D3(BJ), 2 runs (125 to 135 atoms): 452 to 530 s each on 16 vCPUs (AMD EPYC, Intel Xeon).", "relaxations with a learned potential, and not DFT, 3 runs (120 to 135 atoms): 61 to 64 s each on one shared H100.", "checks of the proposed structures with the learned potential PET-MAD and D3(BJ), 3 runs (125 to 135 atoms): 47 to 400 s each on 8 vCPUs (AMD EPYC, Intel Xeon).", "search for the step's paths with the learned potential PET-MAD and D3(BJ) (135 atoms): 8,079 s on 16 vCPUs (AMD EPYC).", "searches for saddles and their ends with a learned potential, and not DFT, 3 runs (135 atoms): 52 to 388 s each on one shared H100.", "single points of a molecule or a capped cluster in HSE06-D3(BJ), ωB97M-V, r²SCAN+rVV10, in a triple-zeta basis, in PySCF, 4 runs (5 to 27 atoms): 18 to 207 s each on 8 vCPUs (AMD EPYC, Intel Xeon).", "CCSD(T) of a molecule or a capped cluster in a triple-zeta basis, with MP2 in a quadruple-zeta one, in PySCF, 3 runs (5 to 17 atoms): 11 to 158 s each on 8 vCPUs (AMD EPYC, Intel Xeon).", "single points of a molecule or a capped cluster in HSE06-D3(BJ), ωB97M-V, r²SCAN+rVV10, in a triple-zeta basis, in PySCF, 3 runs (32 atoms): 230 to 237 s each on 16 vCPUs (AMD EPYC).", "CCSD(T) of a molecule or a capped cluster in a triple-zeta basis, with MP2 in a quadruple-zeta one, in PySCF, in which at least one calculation stopped for want of memory, 3 runs (32 atoms): 88 to 103 s each on 16 vCPUs (AMD EPYC, Intel Xeon).", "CCSD(T) of a molecule or a capped cluster in a triple-zeta basis, with MP2 in a quadruple-zeta one, in PySCF, 3 runs (32 atoms): 1,762 to 2,198 s each on 32 vCPUs (AMD EPYC, Intel Xeon).", "CCSD(T) of a molecule or a capped cluster in a triple-zeta basis, with MP2 in a quadruple-zeta one, in PySCF (27 atoms): 1,700 s on 16 vCPUs (AMD EPYC)."]}